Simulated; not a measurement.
{"formula": "Ba5Sb8S17", "space_group": "C2/c", "property": "Bader charges", "method": {"name": "r²SCAN+rVV10, with Bader's analysis of the density", "program": "our DFT code", "known_error": "In our tests on over 100 crystals, our DFT code's and VASP's mean charges of an element differed by 0.01 e in the median, and by about 0.3 e at most, in perchlorates, where our DFT code's match a calculation with all the electrons."}, "notes": ["Sites are numbered by element in the order of the structure's list, and are given only where an element's atoms differ by 0.05 e or more.", "A Bader charge is not an oxidation state: in a salt it's usually smaller, and in an alloy it also counts how the atoms share the space.", "Our own script averages the atoms' charges, and gives any maximum of the density on a bond between two like atoms of a non-metal or metalloid to those atoms.", "The values leave out spin–orbit coupling.", "The remaining notes are on the crystal's structure and ground state.", "The gap in r²SCAN+rVV10 is typically 20 to 30% too narrow, by our tests."], "structure": {"cell": {"a": 14.022, "b": 12.102, "c": 20.166, "beta": 104.75}, "sites": [["Ba", "4e", 0, 0.2088, 0.25], ["Ba", "8f", 0.2241, 0.3669, 0.8093], ["Ba", "8f", 0.2238, 0.0778, 0.935], ["Sb", "8f", 0.0104, 0.4689, 0.9058], ["Sb", "8f", 0.019, 0.1906, 0.0364], ["Sb", "8f", 0.0503, 0.1266, 0.672], ["Sb", "8f", 0.2253, 0.3184, 0.4162], ["S", "4e", 0, 0.73, 0.25], ["S", "8f", 0.0985, 0.4145, 0.5019], ["S", "8f", 0.1133, 0.421, 0.3258], ["S", "8f", 0.1131, 0.3051, 0.1307], ["S", "8f", 0.1177, 0.1491, 0.4003], ["S", "8f", 0.1227, 0.0224, 0.0648], ["S", "8f", 0.1302, 0.3132, 0.9366], ["S", "8f", 0.1446, 0.0162, 0.7649], ["S", "8f", 0.1745, 0.2679, 0.6586]], "relaxed_in": "r²SCAN+rVV10", "starting_structure": "a calculated one from the Open Quantum Materials Database"}, "values": {"mean_charges_e": {"Ba": 1.51, "Sb": 1.24, "S": -1.02}, "charges_of_unlike_sites_e": {"Sb1": 1.27, "Sb2": 1.24, "Sb3": 1.19, "Sb4": 1.24, "S1": -0.99, "S2": -0.96, "S3": -0.98, "S4": -1.09, "S5": -0.99, "S6": -1.07, "S7": -1.13, "S8": -1.08, "S9": -0.93}, "mean_basin_volumes_Å3": {"Ba": 26.8, "Sb": 23.3, "S": 29.8}}, "ground_state": {"method": "r²SCAN+rVV10", "program": "our DFT code", "energy_above_hull_meV_per_atom": 30, "magnetic_order": "none"}, "run_times": {"this_property": ["Our DFT code, r²SCAN+rVV10 single point with Bader charges (60 atoms, 24 k-points): 1.8 min on 16 vCPUs (Intel Xeon)."]}}